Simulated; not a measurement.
{"formula": "CaEuAu2Bi2", "space_group": "P3m1", "property": "plasma frequency and Fermi velocity", "method": {"name": "r²SCAN+rVV10", "program": "The DFT code and BoltzTraP2 26.3.1", "known_error": "In our tests on 28 metals, its plasma frequencies missed the measured ones by 13% in the median and were mostly too high, most of all in the magnets Fe and FeSn, at 1.7 and 2.6 times the measured."}, "notes": ["BoltzTraP2 interpolated the bands from 1117 irreducible k-points. The sums over the Fermi surface are at 300 K, without spin–orbit coupling. The plasma frequency is Drude's, unscreened. All electrons are taken to have one mean free path λ, which isn't calculated. Correlations that make electrons heavier are left out.", "These are the figures of the magnetic order that is given, and can change much with that order.", "The remaining notes are on the crystal's structure and ground state.", "r²SCAN puts Eu's filled 4f levels too high, which narrows the gap of a compound of divalent Eu or closes it, and its volume can be 5% too small."], "caution": "The crystal's structure or ground state is in some doubt; see the notes after the results.", "structure": {"cell": {"a": 4.811, "c": 7.871}, "sites": [["Ca", "1a", 0, 0, 0], ["Eu", "1a", 0, 0, 0.4971], ["Au", "1b", "1/3", "2/3", 0.1755], ["Au", "1c", "2/3", "1/3", 0.6934], ["Bi", "1b", "1/3", "2/3", 0.7797], ["Bi", "1c", "2/3", "1/3", 0.2724]], "relaxed_in": "r²SCAN+rVV10", "starting_structure": "a calculated one from the Open Quantum Materials Database"}, "values": {"plasma_frequency_eV": 1.12, "rms_fermi_velocity_1e5_m_per_s": 4.57, "resistivity_times_mean_free_path_1e-16_ohm_m2": 201, "lowest_plasma_frequency_eV": 0.65, "highest_plasma_frequency_eV": 1.3, "resistivity_times_mean_free_path_along_best_axis_1e-16_ohm_m2": 161, "resistivity_times_mean_free_path_along_worst_axis_1e-16_ohm_m2": 404, "spin_polarisation_of_current_percent": -20}, "ground_state": {"method": "r²SCAN+rVV10", "program": "dft", "energy_above_hull_meV_per_atom": 20, "magnetic_order": "ferromagnetic", "kind_of_order_is_decided_in_this_method": false}, "notes_on_the_results": {"notes": ["The plasma frequency is 1.30 eV in the ab plane and 0.65 along c, with a root mean square of 1.12.", "The resistivity times λ is 161 × 10⁻¹⁶ Ω m² in the ab plane and 404 along c, with a harmonic mean of 201.", "The mean plasma frequency is 0.71 eV for the majority spin and 0.87 eV for the minority spin, which add in squares. In these sums the two spins have 0.04 and 0.02 states per eV and atom, with root-mean-square velocities of 3.54 and 6.11 × 10⁵ m/s. With one relaxation time, the current's spin polarisation is 20%, in favour of the minority spin.", "The remaining notes are on the crystal's structure and ground state.", "The magnetic order is undecided, since the lowest states are too close to rank with confidence.", "Spin–orbit coupling takes the ground state's density of states at the Fermi level from 0.07 to 0.10 per eV per atom.", "r²SCAN+rVV10 can choose the wrong magnetic order in a metal."]}, "run_times": {"this_property": ["r²SCAN+rVV10 single point with band energies, 8 runs (6 atoms, 800 k-points, spin-polarised): from 19 s (bands at 320 k-points) to 48 s (bands at 558 k-points) on 16 vCPUs, summing to 4.7 min.", "BoltzTraP2, band interpolation and Boltzmann transport, 4 runs (6 atoms, 11 bands): from 6 s (173 irreducible k-points) to 12 s (1,117 irreducible k-points) on 4 vCPUs (AMD EPYC), summing to 32 s.", "Together these used 77 vCPU-minutes."]}}